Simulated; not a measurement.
{"formula": "Sr3In4Ge2", "space_group": "C2/m", "property": "Bader charges", "method": {"name": "r²SCAN, with Bader's analysis of the density", "program": "our DFT code", "known_error": "In our tests on over 100 crystals, our DFT code's and VASP's mean charges of an element differed by 0.01 e in the median, and by about 0.3 e at most, in perchlorates, where our DFT code's match a calculation with all the electrons."}, "notes": ["Sites are numbered by element in the order of the structure's list, and are given only where an element's atoms differ by 0.05 e or more.", "A Bader charge is not an oxidation state: in a salt it's usually smaller, and in an alloy it also counts how the atoms share the space.", "Our own script averages the atoms' charges, and gives any maximum of the density on a bond between two like atoms of a non-metal or metalloid to those atoms.", "Electrons between the atoms, as in an electride, count as an atom's unless the density has a maximum there."], "structure": {"cell": {"a": 12.226, "b": 4.642, "c": 9.458, "beta": 106.85}, "sites": [["Sr", "2a", 0, 0, 0], ["Sr", "4i", 0.3126, 0, 0.3617], ["In", "4i", 0.007, 0, 0.3431], ["In", "4i", 0.2475, 0, 0.9106], ["Ge", "4i", 0.3826, 0, 0.7167]], "relaxed_in": "r²SCAN", "starting_structure": "a calculated one from the Alexandria database"}, "values": {"mean_charges_e": {"Sr": 1.35, "In": -0.38, "Ge": -1.26}, "charges_of_unlike_sites_e": {"In1": -0.34, "In2": -0.42}, "mean_basin_volumes_Å3": {"Sr": 20.7, "In": 31.3, "Ge": 34.8}}, "ground_state": {"method": "r²SCAN", "program": "our DFT code", "energy_above_hull_meV_per_atom": 37, "magnetic_order": "none"}, "run_times": {"this_property": ["Our DFT code, r²SCAN single point with Bader charges (9 atoms, 432 k-points): 17 s on 16 vCPUs (AMD EPYC)."]}}